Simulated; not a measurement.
{"formula": "C12H11N3O4", "space_group": "P2_1", "property": "effective masses", "method": {"name": "r²SCAN+rVV10 without spin–orbit coupling or phonons, as the bare bands' conductivity masses, averaged over each edge's carriers at 300 K", "program": "The DFT code and BoltzTraP2 26.3.1"}, "notes": ["A carrier's mass is the harmonic mean over directions.", "The distance to the next band is the least at one k-point, among the states within 0.1 eV of the edge.", "A density-of-states mass gives the effective density of states at 300 K, and can lie under the conductivity mass where a band isn't parabolic.", "Values are capped at 50 mₑ. A heavier mass is only rough, and the interpolation's noise can make it far too light.", "Coordinates of k are in the reciprocal axes of the conventional cell."], "caution": "The crystal's structure or ground state is in some doubt; see the notes after the results.", "structure": {"cell": {"a": 7.603, "b": 6.789, "c": 11.013, "beta": 99.39}, "sites": [["C", "2a", 0.0579, 0, 0.2546], ["C", "2a", 0.0943, 0.8766, 0.3562], ["C", "2a", 0.0957, 0.9481, 0.1395], ["C", "2a", 0.1724, 0.6958, 0.3419], ["C", "2a", 0.1745, 0.7667, 0.1271], ["C", "2a", 0.2145, 0.6402, 0.2278], ["C", "2a", 0.2876, 0.1626, 0.7007], ["C", "2a", 0.3046, 0.445, 0.2144], ["C", "2a", 0.3311, 0.2647, 0.809], ["C", "2a", 0.3312, 0.2382, 0.5906], ["C", "2a", 0.4215, 0.4466, 0.8098], ["C", "2a", 0.4234, 0.4115, 0.5953], ["H", "2a", 0.0582, 0.92, 0.4433], ["H", "2a", 0.0641, 0.0478, 0.0624], ["H", "2a", 0.1991, 0.5949, 0.4187], ["H", "2a", 0.2059, 0.723, 0.0386], ["H", "2a", 0.2171, 0.024, 0.7005], ["H", "2a", 0.2944, 0.2116, 0.8941], ["H", "2a", 0.2919, 0.166, 0.503], ["H", "2a", 0.4223, 0.5159, 0.9887], ["H", "2a", 0.4642, 0.4775, 0.5149], ["H", "2a", 0.4595, 0.1439, 0.2978], ["H", "2a", 0.4644, 0.1861, 0.0963], ["O", "2a", 0.0646, 0.7296, 0.6292], ["O", "2a", 0.0683, 0.7933, 0.8222], ["O", "2a", 0.3333, 0.3972, 0.1089], ["O", "2a", 0.3454, 0.3427, 0.3103], ["N", "2a", 0.0303, 0.6873, 0.7314], ["N", "2a", 0.4646, 0.5582, 0.9092], ["N", "2a", 0.4676, 0.5105, 0.7022]], "relaxed_in": "r²SCAN+rVV10", "starting_structure": "a measured one from the Crystallography Open Database"}, "values": {"electron_mass_mₑ": 3.8, "electron_masses_by_direction_mₑ": {"along b": 1.4, "at 9° from a": 24, "at 9° from the normal to the ab plane": "over 50"}, "electron_density_of_states_mass_mₑ": 4.9, "effective_density_of_conduction_states_at_300_K_per_cm3": 2.7e+20, "conduction_bottom_at": "zone-boundary point k = (0.5, 0, 0)", "distance_to_the_next_conduction_band_eV": 0.04, "hole_mass_mₑ": 24, "hole_masses_by_direction_mₑ": {"along b": 8.7, "normal to the ab plane": "over 50", "along a": "over 50"}, "hole_density_of_states_mass_mₑ": 13, "effective_density_of_valence_states_at_300_K_per_cm3": 1.2e+21, "valence_top_at": "zone-boundary point k = (0.5, 0, −0.5)", "distance_to_the_next_valence_band_eV": 0.0}, "ground_state": {"method": "r²SCAN+rVV10", "program": "dft", "energy_above_hull_meV_per_atom": 291, "magnetic_order": "none"}, "notes_on_the_results": {"notes": ["Electrons, whose edge lies at the zone-boundary point k = (0.5, 0, 0): 1.36 mₑ along b, 23.8 at 9° from a and 57 at 9° from the normal to the ab plane, with a harmonic mean of 3.76. Their density-of-states mass, with all bands and valleys, is 4.92 mₑ. At the edge's own wavevector, the next band lies 0.09 eV higher. Among the states within 0.1 eV of the edge, that vertical distance falls to about 0.04 eV.", "Holes, whose edge lies at the zone-boundary point k = (0.5, 0, −0.5): 8.68 mₑ along b, 130 normal to the ab plane and 680 along a, with a harmonic mean of 24.2. Their density-of-states mass, with all bands and valleys, is 12.9 mₑ. At the edge's own wavevector, the next band lies 0.11 eV lower. Among the states within 0.1 eV of the edge, that vertical distance falls to zero.", "The remaining notes are on the crystal's structure and ground state.", "In our tests on crystals of molecules, so narrow a gap in r²SCAN+rVV10 was typically 25 to 40% narrower than HSE06's, which may itself be too narrow."], "on_the_method": {"known_error": "We have no test on crystals of molecules or on bands as narrow as its electrons' and holes', whose masses depend strongly on the functional, and whose real carriers often hop as small polarons."}}, "run_times": {"this_property": ["r²SCAN+rVV10 single point with band energies, 5 runs (60 atoms, 18 k-points): from 20 s (bands at 33 k-points) to 2.3 min (bands at 320 k-points) on 16 vCPUs, summing to 6.3 min.", "BoltzTraP2, band interpolation and Boltzmann transport (60 atoms, 4 bands, 455 irreducible k-points): 4 s on 4 vCPUs (AMD EPYC).", "Together these used 1.7 vCPU-hours."]}}